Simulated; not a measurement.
{"formula": "Mg2OsH4", "space_group": "Cmcm", "property": "band gap", "method": {"name": "HSE06, without phonons or spin–orbit coupling, but for the values that name the coupling", "program": "dft", "known_error": "In our tests on 13 compounds of Ru, Rh or Os without moments, to which it gave under 2.3 eV, HSE06's gap was always wider than the measured one, by 0.35 eV on average."}, "notes": ["HSE06's band edges were sought on its k-mesh, at points where the ground state's bands lie at or near their edges, and where its own levels pointed to a narrower gap. So a place that symmetry doesn't fix is usually taken from those bands, and is only rough.", "The change that spin–orbit coupling makes to the gap is from HSE06 made self-consistent with it.", "Coordinates of k are in the reciprocal axes of the conventional cell."], "structure": {"cell": {"a": 7.041, "b": 8.384, "c": 4.808}, "sites": [["Mg", "8g", 0.2067, 0.1413, 0.25], ["Os", "4c", 0, 0.8658, 0.25], ["H", "8f", 0, 0.2808, 0.5149], ["H", "8g", 0.2396, 0.8853, 0.25]], "relaxed_in": "r²SCAN", "starting_structure": "a calculated one, made by putting other elements into a structure from the Materials Project or the Crystallography Open Database and relaxing it with the learned potential PET-OMat"}, "values": {"band_gap_eV": 2.29, "gap_type": "indirect", "valence_top_at": "zone-boundary point k = (0, 1, 0)", "conduction_bottom_at": "zone-boundary point k = (0, 1, 0.5)", "least_direct_gap_eV": 3.01, "least_direct_gap_at": "near k = (0, 0.37, 0)", "band_gap_with_spin_orbit_eV": 2.22, "least_direct_gap_with_spin_orbit_eV": 2.79}, "ground_state": {"method": "r²SCAN", "program": "dft", "energy_above_hull_meV_per_atom": 0, "band_gap_eV": 1.8, "band_gap_with_spin_orbit_eV": 1.7, "magnetic_order": "none"}, "run_times": {"this_property": ["HSE06 single point with band energies, 2 runs (14 atoms): 10 s (105 k-points, bands at 7 k-points) and 12 s (36 k-points, bands at 4 k-points) on 16 vCPUs.", "HSE06+SOC single point with band energies (14 atoms, 36 k-points, bands at 4 k-points): 84 s on 16 vCPUs (Intel Xeon).", "Together these used 28 vCPU-minutes."]}}